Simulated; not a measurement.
{"formula": "NaGdFeH6", "space_group": "F-43m", "property": "electric field gradients and quadrupole couplings", "method": {"name": "r²SCAN", "program": "dft", "known_error": "In our tests on 74 crystals, none a known magnet or with a U, 83 quadrupole couplings lay typically 10% from the measured ones, but small ones can be far off, and in four salts with nearly degenerate d orbitals Fe's Mössbauer splittings were mostly 1.6 to 3 times too large."}, "notes": ["The gradients are for atoms at rest. Vzz is the tensor's principal value of largest size. A coupling is the size of eQVzz/h, for the isotope's tabulated quadrupole moment Q (Stone, IAEA, INDC(NDS)-0833, 2021).", "Spin–orbit coupling is left out, which can move the gradients at and beside Gd. In our tests it moved some heavy elements' by next to nothing, and Bi's in Bi₂Se₃ by over half.", "The gradients are those of the magnetic state, whose order, uneven filling of the orbitals or slight distortion can give a site a gradient or an asymmetry that the structure's symmetry forbids. Where it makes a site's atoms differ, the largest is given. An NQR line leaves out the hyperfine field of that order, which would split it.", "Our tests had no ²H.", "The remaining notes are on the crystal's structure and ground state.", "The gap in r²SCAN is typically 20 to 30% too narrow, by our tests.", "r²SCAN can choose the wrong magnetic order, or give one to a crystal that really has none."], "structure": {"cell": {"a": 6.843}, "sites": [["Na", "4a", 0, 0, 0], ["Gd", "4b", 0.5, 0.5, 0.5], ["Fe", "4c", 0.25, 0.25, 0.25], ["H", "24g", 0.0184, 0.25, 0.25]], "relaxed_in": "r²SCAN", "starting_structure": "a calculated one, made by putting other elements into a structure from the Materials Project or the Crystallography Open Database and relaxing it with the learned potential PET-OMat"}, "values": {"sites": {"Na": {"Vzz_1e21_V_per_m2": 0.0}, "Gd": {"Vzz_1e21_V_per_m2": 0.0}, "Fe": {"Vzz_1e21_V_per_m2": 0.0}, "H": {"Vzz_1e21_V_per_m2": 0.82, "asymmetry": 0.39, "Vzz_axis": "along ⟨100⟩ (towards a neighbouring Fe)", "isotope": "2H", "quadrupole_coupling_size_MHz": 0.057, "highest_NQR_line_MHz": 0.048}}}, "ground_state": {"method": "r²SCAN", "program": "dft", "energy_above_hull_meV_per_atom": 0, "magnetic_order": "ferromagnetic"}, "run_times": {"this_property": ["r²SCAN single point with electric field gradients (9 atoms, 8×8×8 k-mesh, spin-polarised): 16 s on 4 vCPUs (Intel Xeon)."]}}